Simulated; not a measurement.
{"formula": "Sr2Bi", "space_group": "I4/mmm", "property": "Seebeck coefficient against doping and temperature", "of": {"carriers": "electrons"}, "method": {"name": "Boltzmann equation at a constant relaxation time, on HSE06's bands with spin–orbit coupling, as our own script fitted them to its levels and r²SCAN's", "program": "The DFT code and BoltzTraP2 26.3.1", "known_error": "In our tests on five undoped semimetals at 300 K, it had the wrong sign in two, and missed the measured coefficients by 8 to 79 μV/K, while it gave another, Fe₂VAl, a false gap of about 1 eV. In later tests with the DFT code on ScAs and WSi₂, whose bands overlap by over 1 eV, it had the right signs, and missed their small coefficients by up to 7 μV/K. In our tests on 16 doped crystals with gaps under 1 eV in r²SCAN, it missed 66 measured coefficients by 20 μV/K in the median, and nine in ten by under 70."}, "notes": ["BoltzTraP2 interpolated the bands from 174 k-points that symmetry leaves distinct, and misses further points near the edges by about 1 meV.", "Each mass is that of one parabolic band with as many electrons and the same conductivity or Seebeck coefficient. Those are of the electrons alone, and count the undoped crystal's own among them.", "The values without an axis are for grains of all orientations side by side.", "While one sign of carrier conducts, the coefficient depends on how the relaxation time changes with energy, and not on its length. The second set of values has scattering in proportion to the density of states, which in doped crystals missed measurements by more, nearly always falling short, and sometimes had the wrong sign. Among undoped semimetals it had the measured sign in CoSi, NbP, NbAs, TaAs and ScAs, but on r²SCAN's bands not in Fe₂VAl.", "Doping only moves the Fermi level in the static crystal's bands, which is crude at 10²¹ per cm³. Phonon drag and polarons are left out, and whether the crystal can be so doped or so heated isn't calculated."], "caution": "Some of these results are doubtful; see the notes after them.", "structure": {"cell": {"a": 5.083, "c": 17.989}, "sites": [["Sr", "4c", 0, 0.5, 0], ["Sr", "4e", 0, 0, 0.1771], ["Bi", "4e", 0, 0, 0.3646]], "relaxed_in": "r²SCAN+rVV10", "starting_structure": "a calculated one from the Materials Project"}, "values": {"net_doping_per_cm3": [1e+18, 1e+19, 1e+20, 1e+21], "seebeck_coefficient_microvolt_per_K": {"300 K": [4, 1, -29, -25], "600 K": [-15, -17, -33, -49], "900 K": [-26, -28, -39, -72]}, "seebeck_coefficient_with_scattering_by_density_of_states_microvolt_per_K": {"300 K": [-85, -88, -107, 0], "600 K": [-86, -87, -91, -8], "900 K": [-76, -76, -77, -21]}, "seebeck_coefficient_by_axis_microvolt_per_K": {"a": {"300 K": [-6, -9, -37, -22], "600 K": [-23, -25, -40, -43], "900 K": [-32, -33, -43, -65]}, "c": {"300 K": [154, 155, 166, -130], "600 K": [141, 142, 143, -185], "900 K": [79, 78, 62, -197]}}, "conductivity_over_relaxation_time_1e18_per_ohm_m_s": {"300 K": [7.4, 7.4, 7.7, 32], "600 K": [12, 12, 12, 32], "900 K": [15, 15, 16, 33]}, "conductivity_over_relaxation_time_by_axis_1e18_per_ohm_m_s": {"a": {"300 K": [10, 10, 11, 47], "600 K": [17, 17, 17, 47], "900 K": [22, 22, 23, 47]}, "c": {"300 K": [1.4, 1.3, 0.94, 2.4], "600 K": [1.8, 1.7, 1.4, 3.7], "900 K": [2.2, 2.2, 2.0, 5.1]}}, "undoped_seebeck_coefficient_microvolt_per_K": {"300 K": 5, "600 K": -15, "900 K": -26}, "undoped_seebeck_coefficient_with_scattering_by_density_of_states_microvolt_per_K": {"300 K": -85, "600 K": -86, "900 K": -76}, "undoped_seebeck_coefficient_by_axis_microvolt_per_K": {"a": {"300 K": -5, "600 K": -23, "900 K": -32}, "c": {"300 K": 154, "600 K": 141, "900 K": 79}}, "undoped_conductivity_over_relaxation_time_1e18_per_ohm_m_s": {"300 K": 7.4, "600 K": 12, "900 K": 15}, "undoped_conductivity_over_relaxation_time_by_axis_1e18_per_ohm_m_s": {"a": {"300 K": 10, "600 K": 17, "900 K": 22}, "c": {"300 K": 1.4, "600 K": 1.8, "900 K": 2.2}}, "undoped_carriers_of_each_sign_per_cm3": {"300 K": 1.3e+20, "600 K": 2.1e+20, "900 K": 2.8e+20}, "fermi_level_above_the_conduction_band_bottom_eV": {"300 K": [0.03, 0.03, 0.05, 0.35], "600 K": [0.05, 0.05, 0.07, 0.34], "900 K": [0.06, 0.07, 0.09, 0.33]}, "conductivity_mass_in_electron_masses": {"300 K": [0.9, 0.9, 0.89, 0.88], "600 K": [0.83, 0.83, 0.82, 0.87], "900 K": [0.82, 0.82, 0.82, 0.87]}, "seebeck_mass_in_electron_masses": {"300 K": [1.6, 1.6, 1.5, 0.82], "600 K": [1.1, 1.1, 1.0, 0.83], "900 K": [0.92, 0.91, 0.89, 0.89]}, "highest_power_factor_over_relaxation_time_1e10_W_per_m_K2_s": {"300 K": 4.0, "600 K": 7.7, "900 K": 17}, "doping_at_that_power_factor_per_cm3": {"300 K": 3e+20, "600 K": 1e+21, "900 K": 1e+21}, "seebeck_coefficient_at_that_power_factor_microvolt_per_K": {"300 K": -59, "600 K": -49, "900 K": -72}, "overlap_of_these_bands_eV": 0.04}, "ground_state": {"method": "r²SCAN+rVV10", "program": "dft", "energy_above_hull_meV_per_atom": 25, "magnetic_order": "none"}, "notes_on_the_results": {"notes": ["The bands are r²SCAN's, corrected by a fit to HSE06's own levels at 56 k-points. Near the edges the fit misses a point that is left out of it by about 11 meV, on average.", "The bands have an overlap of 0.04 eV, against an overlap of 0.09 eV in r²SCAN with spin–orbit coupling. A narrow gap or an overlap can change much with the method, and these results with it.", "Within 0.3 eV of their bottom, the conduction bands have minima at the zone-boundary point k = (0.5, 0.5, 0) (2 valleys). Here k is in the reciprocal axes of the conventional cell. Valleys with a barrier of under 15 meV between them count as one.", "If the real crystal has a gap, even HSE06 may leave it too narrow or closed, since the structure was relaxed without one, which can move the bonds that set it.", "The undoped crystal's own electrons and holes change the coefficient by 10 μV/K or more up to 10²⁰ per cm³ at 300 K, up to 10²⁰ at 600 K and up to 10²⁰ at 900 K, and the second set's often at heavier doping and lower temperature too. Those values, of which some even have their sign reversed, hang on the overlap, and on giving electrons and holes the same relaxation time.", "The undoped values hang on the overlap, and the coefficient above all on the assumption that electrons and holes have the same relaxation time. At 300 K the two sets disagree even in its sign, so the bands alone don't settle it.", "The highest power factor is sought among the dopings of 10¹⁷ to 10²¹ per cm³ that give the coefficient the carriers' own sign, and leave the Fermi level within 0.5 eV of the overlap. At 600 and 900 K it is still rising at one of those limits. At 300, 600 and 900 K its coefficient is under 100 μV/K in size, so the carriers' own conduction of heat would leave a poor thermoelectric."]}, "run_times": {"this_property": ["r²SCAN single point, 2 runs (6 atoms): 5 s (75 k-points) and 11 s (392 k-points) on 4 vCPUs (AMD EPYC).", "r²SCAN single point with band energies, 3 runs (6 atoms, 243 k-points): from 14 s (bands at 45 k-points) to 17 s (bands at 111 k-points) on 4 vCPUs (AMD EPYC), summing to 45 s.", "r²SCAN single point with band energies (6 atoms, 243 k-points, bands at 280 k-points): 11 s on 16 vCPUs (AMD EPYC).", "r²SCAN+SOC single point with band energies, 7 runs (6 atoms, 243 k-points): from 10 s (bands at 4 k-points) to 34 s (bands at 104 k-points) on 16 vCPUs (AMD EPYC), summing to 2.2 min.", "Gaussian-process model of a hybrid's correction to the bands, 4 runs: 1 s each on 4 vCPUs, summing to 4 s.", "HSE06+SOC single point with band energies, 3 runs (6 atoms, 32 k-points, light settings): from 8.6 min (bands at 18 k-points) to 9.6 min (bands at 15 k-points) on 16 vCPUs (AMD EPYC), summing to 27 min.", "BoltzTraP2, band interpolation and Boltzmann transport (6 atoms, 5 bands, 174 irreducible k-points): 3 s on 4 vCPUs (Intel Xeon).", "BoltzTraP2, band interpolation and search for valleys (6 atoms, 5 bands, 174 irreducible k-points): 2 s on 4 vCPUs (Intel Xeon).", "Together these used 7.9 vCPU-hours."]}}